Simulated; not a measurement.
{"formula": "CsDyCdSe3", "space_group": "Cmcm", "property": "the gap in a hybrid whose share of exact exchange follows the crystal's screening", "method": {"name": "a dielectric-dependent hybrid, starting from the crystal as relaxed in r²SCAN+rVV10", "program": "dft", "run_in": "DD-r²SCANH", "in_general": "DD-r²SCANH is r²SCAN with a share 1/ε∞ of exact exchange at every range. Elements beyond Ni bring spin–orbit coupling, except beside some lanthanides. Zero-point motion, narrowing wide gaps by up to 1 eV, is omitted. Allowing for both, over 39 solids (Riemelmoser et al., 2026, Nat. Commun. 17, 8323) its mean error was 0.1 eV for gaps under 4.5 eV and 0.4 above. HSE06 rivals it only below 2 eV. The DFT code gives the permittivity and the levels, and our own scripts find the band edges among them.", "caveats": ["This hybrid has no fitted number, but its authors chose r²SCAN as its base by agreement with measured band gaps, and this crystal may have been among those compared.", "Our PAW files hold the 4f electrons of Dy in the core, as those of a trivalent ion, so its 4f moments and levels are left out unless a method treats that shell by name."]}, "notes": ["The 4f electrons of Dy are held in the core, so this is the gap between the other bands, and any 4f level inside it is missed. The hybrid's stated error wasn't measured on such crystals.", "The DFT code can't include spin–orbit coupling with that core."], "structure": {"cell": {"a": 4.239, "b": 15.825, "c": 11.058}, "sites": [["Cs", "4c", 0, 0.257, 0.25], ["Dy", "4a", 0, 0, 0], ["Cd", "4c", 0, 0.543, 0.25], ["Se", "4c", 0, 0.9407, 0.25], ["Se", "8f", 0, 0.3792, 0.5439]], "relaxed_in": "r²SCAN+rVV10", "starting_structure": "a measured one from the Crystallography Open Database"}, "values": {"band_gap_by_DD-r²SCANH_in_eV": 3.74, "excess_of_the_least_direct_gap_over_the_band_gap_by_DD-r²SCANH_in_eV": 0.05, "electronic_permittivity_by_r²SCAN": 5.13}, "notes_on_the_results": {"notes": ["The DFT code calculated the crystal as relaxed in r²SCAN+rVV10, with no atom moved, in the dielectric-dependent hybrid DD-r²SCANH, which here is r²SCAN with 19.5% exact exchange at every range.", "That share is the inverse of the electronic permittivity, which by perturbation theory in r²SCAN is 5.13, the mean of the principal values 4.21, 5.53 and 5.65.", "Band gap in DD-r²SCANH, without spin–orbit coupling: 3.74 eV, indirect, from Γ to the zone-boundary point k = (0, 1, 0). The least direct gap is 3.79 eV, at Γ. Here k is in the reciprocal axes of the conventional cell."]}, "run_times": {"this_calculation": ["r²SCAN DFPT permittivity and Born charges with their ground state (12 atoms, 40 k-points, 80-point k-mesh for the field's response in a reduced basis): 3.3 min on 16 vCPUs (Intel Xeon).", "r²SCAN-based global hybrid single point with band energies (12 atoms, 24 k-points, bands at 3 k-points): 72 s on 16 vCPUs (AMD EPYC).", "Together these used 72 vCPU-minutes."]}}